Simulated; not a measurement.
{"formula": "MgIrCl6", "space_group": "C2", "property": "Mössbauer parameters", "of": {"nucleus": "193Ir"}, "method": {"name": "r²SCAN+rVV10", "program": "dft", "known_error": "These runs use the DFT code's usual PAW data, as the ground state did."}, "notes": ["The hyperfine field rests on the calculated magnetic order, leaves out its orbital and dipolar parts, which can be as large, and isn't given as a value. It has hardly been tested at this nucleus, and may be several times off.", "Spin–orbit coupling is left out, which can move the gradients at and beside Ir. In our tests it moved some heavy elements' by next to nothing, and Bi's in Bi₂Se₃ by over half.", "The gradients are those of the magnetic state, whose order, uneven filling of the orbitals or slight distortion can give a site a gradient or an asymmetry that the structure's symmetry forbids.", "The gradient at Ir depends on how its open d shell is filled, which spin–orbit coupling, left out here, can change. In our tests on four salts of Fe with nearly degenerate d orbitals, the splittings were mostly 1.6 to 3 times too large.", "The remaining notes are on the crystal's structure and ground state.", "Without a U, r²SCAN+rVV10 can turn an insulating oxide or halide with moments into a metal.", "The magnetic orders were compared without spin–orbit coupling, which is strong on Ir, and can change which is lowest.", "r²SCAN+rVV10 can give a metal moments that are too large, or that the real one lacks, and can choose the wrong order."], "caution": "The crystal's structure or ground state is in some doubt; see the notes after the results.", "values": {"sites": {"Ir": {"isomer_shift_mm_per_s": -1.18, "quadrupole_splitting_mm_per_s": 0.85, "Vzz_1e21_V_per_m2": 5.45, "asymmetry": 0.29, "Vzz_axis": "at 44° to its shortest bond (to Cl)", "contact_hyperfine_field_T": null}}}, "structure": {"cell": {"a": 6.1, "b": 10.584, "c": 6.014, "beta": 109.66}, "sites": [["Mg", "2a", 0, 0, 0], ["Ir", "2a", 0, 0.3318, 0], ["Cl", "4c", 0.2288, 0.1751, 0.2405], ["Cl", "4c", 0.2341, 0.3345, 0.7653], ["Cl", "4c", 0.2383, 0.4862, 0.2385]], "relaxed_in": "r²SCAN+rVV10", "starting_structure": "a guess, made by putting other elements into another crystal's structure, and relaxing or resizing it with learned potentials"}, "ground_state": {"method": "r²SCAN+rVV10", "program": "dft", "energy_above_hull_meV_per_atom": 0, "magnetic_order": "ferromagnetic", "kind_of_order_is_decided_in_this_method": false}, "notes_on_the_results": {"notes": ["The parameters are for atoms at rest. Velocities are for the γ ray of 73 keV. The splitting has the sign of eQVzz, for the ground level's tabulated quadrupole moment Q of +751 mb (Stone, IAEA, INDC(NDS)-0833, 2021).", "At Ir the calculation gives a contact hyperfine field of −16.5 T, counted as positive along the crystal's net spin moment.", "By Löwdin's projections in the DFT code, Ir's d orbitals hold 7.43 electrons, and dxy + dx²−y² − (dxz + dyz)/2 − dz² is +0.08, with z along the axis of Vzz. These counts move charge from anions to cations, so they compare only between sites with like neighbours, and to about 0.03 electron. A positive imbalance makes Vzz more positive, but uneven p orbitals, which aren't counted, often outweigh it.", "The isomer shift is against Ir metal, from the density at the nucleus by a straight line that is fitted to the measured shifts of 7 sites. So few sites make the known error itself unsure, and five of them are complex ions, which we calculated in salts of our own choice.", "The remaining notes are on the crystal's structure and ground state.", "The magnetic order is undecided, since the lowest states are too close to rank with confidence.", "We don't give the band gap with spin–orbit coupling, which is in doubt."]}, "run_times": {"this_property": ["r²SCAN+rVV10 single point with electric field gradients (8 atoms, 2,304 k-points, spin-polarised): 2.5 min on 16 vCPUs (Intel Xeon).", "r²SCAN+rVV10 single point with electric field gradients on a coarser k-mesh as a check (8 atoms, 972 k-points, spin-polarised): 60 s on 16 vCPUs (Intel Xeon).", "r²SCAN+rVV10 single point (8 atoms, 8×8×8 k-mesh, spin-polarised): 3.2 min on 16 vCPUs (Intel Xeon).", "Together these used 1.8 vCPU-hours."]}}